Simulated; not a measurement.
{"title": "P₂(g) → P₂*, on Si(001)-2×1, with its top layer of As", "sort": "adsorption of a growth species", "process": "epitaxy on Si from the vapour, or its doping, pretreatment or contamination", "equation": "P₂(g) → P₂*", "surface": "Si(001)-2×1, with its top layer of As: rows of dimers, eight to a cell. It is clean. In the equation, * marks a group on the surface.", "molecules": ["diphosphorus"], "series": [{"series": "adsorption of a growth species, as the top layers change (reaction: P₂(g) → P₂*; crystal: Si; face: (001)-2×1; cover: none)", "what_changes": "the top layers", "here": "with its top layer of As"}, {"series": "adsorption of a growth species, as the reaction changes (crystal: Si; face: (001)-2×1; cover: none; top layers: with its top layer of As)", "what_changes": "the reaction", "here": "P₂(g) → P₂*"}], "method": {"slab": "The slab has 7 atomic layers, and was built at the bulk's r²SCAN+rVV10 lattice constants. Its lowest two layers are held, as is the underside's ending of H. The top's reconstruction and cover were chosen, and weren't tested against others. For this record DFT relaxed all but the 64 held atoms of the slab's 144 (Si₉₆As₁₆H₃₂), in a periodic cell of 15.37 by 15.37 Å at 90° (2.36 nm²) that is 25 Å high.", "dft": "Plane-wave PAW DFT in our DFT code, with a cutoff of 510 eV (around which the plane waves fade out), the single k-point (0.25, 0.25), Gaussian smearing of 0.02 eV and a dipole correction. Each gas is one molecule in a box, at the same cutoff. Structures were converged on r²SCAN+rVV10's own forces, to 0.03 eV/Å unless a doubt says otherwise, by our optimiser, in which a learned potential only chooses the next point. Each energy is then a single point with a search for lower electronic states, magnetic ones included. The values in HSE06-D3(BJ), rev-vdW-DF2, RPBE and ωB97M-V are such single points on r²SCAN+rVV10's structures, and not those methods' own minima or saddles. RPBE has no dispersion term, so can put a state that dispersion binds, as it does a large adsorbed molecule, far too high. The values on a finer k-mesh are single points on the same structures. VASP 6.6.1 repeated r²SCAN+rVV10's single points, with its own PAW datasets and a cutoff of 600 eV.", "search": "Where a state's sites or forms were searched, that was done with the potential PET-MAD (PET-MAD-S 1.6, learned from r²SCAN without spin), with D3(BJ) added. DFT relaxed the lowest few, and its lowest is given, passing over any that were seen to have split or swapped atoms. A lower form may exist. Further starts, with the molecule across two opened dimers, were built by rule. The potential also began with the molecule inside the surface's bonds, and from the forms that like molecules took on like faces."}, "known_errors": ["This sort of step hasn't been checked against measurements. Where 17 of our saddles' energies from the gas were set against experiments, mostly for small molecules on silicon and metals, r²SCAN+rVV10 was off by 0.38 eV on average (70% of their mean size), and too low in 16. On the same structures the error was 0.30 eV (55%) in rev-vdW-DF2, 0.28 eV (51%) in RPBE.", "On our structures, mostly of non-metals, VASP's single points repeated 133 of r²SCAN+rVV10's barriers to 0.008 eV on average (1% of their mean size), and 159 reaction energies to 0.012 eV (1%). A finer k-mesh moved such values by under 0.01 eV on average (under 1%), and by 0.17 eV at most.", "Energies are electronic ones, extrapolated to no smearing, with no zero-point, thermal or entropy terms and no spin–orbit coupling. They hold for this slab and coverage, and the slab's size wasn't varied for this case."], "doubts": ["Some of these results are doubtful; see the notes after them."], "values": [{"quantity": "adsorption energy", "definition": "The energy with the molecule in the lowest place that was found, less that of the surface and the molecule apart, so it's negative where it binds. No path from the gas was calculated.", "eV": {"r²SCAN+rVV10": -1.63, "HSE06-D3(BJ)": -1.95, "rev-vdW-DF2": -1.47, "RPBE": -0.75, "ωB97M-V": -1.31, "r²SCAN+rVV10 on a finer k-mesh": -1.63, "r²SCAN+rVV10 in VASP": -1.65}, "agreement": "The slab's 4 methods with dispersion agree on the sign, and span 0.64 eV, or 39% of r²SCAN+rVV10's value. RPBE, without dispersion, has the same sign as r²SCAN+rVV10."}], "states": {"about": "All of these are r²SCAN+rVV10's, unless a key names another method. An atom's number is its place in the cell, and a bonded neighbour is any atom within about 1.3 times the sum of the covalent radii, which at a saddle can be a mere contact. Bader's charges are left out where their basins were doubtful, and on a slab with covalent bonds between like atoms, where their signs can mislead. Löwdin's are on another scale, and are too positive by the electrons that their orbitals miss, as their mean shows. A slab's gap and edges are those of the whole thin slab at its k-points, surface states and underside included, so they aren't the material's own. Those points omit Γ, so they can overstate even the slab's gap, and serve only to compare states. Where a molecule has no bound empty level, its LUMO is a state of its box. The dipole is the whole cell's, and is positive where its positive end is on top.", "each": [{"state": "the surface", "formula": "Si₉₆As₁₆H₃₂", "forms_relaxed_by_dft": 2, "loewdin_charges_e": {"mean of all atoms": 0.04}, "gap_eV": {"r²SCAN+rVV10": 1.83, "HSE06-D3(BJ)": 2.25}, "band_edges_from_the_vacuum_eV": {"r²SCAN+rVV10": {"highest_filled": -5.87, "lowest_empty": -4.05}, "HSE06-D3(BJ)": {"highest_filled": -6.08, "lowest_empty": -3.84}}, "dipole_e_Å": -0.67}, {"state": "P₂ in the gas", "formula": "P₂", "bonded_neighbours_Å": {"P1": "P2 1.89", "P2": "P1 1.89"}, "loewdin_charges_e": {"P1": 0.09, "P2": 0.09, "mean of all atoms": 0.09}, "homo_lumo_gap_eV": {"r²SCAN+rVV10": 4.07, "HSE06-D3(BJ)": 4.73}}, {"state": "P₂ on the surface", "formula": "Si₉₆As₁₆P₂H₃₂", "forms_relaxed_by_dft": 10, "bonded_neighbours_Å": {"P145": "P146 2.30, As11 2.40, As12 2.40", "P146": "P145 2.30, As8 2.40, As7 2.40"}, "loewdin_charges_e": {"P145": 0.05, "P146": 0.05, "mean of all atoms": 0.04}, "gap_eV": {"r²SCAN+rVV10": 1.75, "HSE06-D3(BJ)": 2.19}, "band_edges_from_the_vacuum_eV": {"r²SCAN+rVV10": {"highest_filled": -5.85, "lowest_empty": -4.1}, "HSE06-D3(BJ)": {"highest_filled": -6.07, "lowest_empty": -3.88}}, "dipole_e_Å": -0.72, "positions_Å": "As7 7.57 3.96 15.19; As8 11.65 3.96 15.19; As11 7.57 7.57 15.19; As12 11.65 7.57 15.19; P145 9.61 6.91 16.28; P146 9.61 4.62 16.28"}]}, "notes_on_the_results": {"doubts": ["With the molecule on it, the slab's own As7–As8 and As11–As12 parted, so the adsorption energy includes that opening."]}, "run_times": ["relaxations with the learned potential PET-MAD and D3(BJ), 3 runs (146 atoms): 90 to 481 s each on 8 vCPUs (AMD EPYC, Intel Xeon).", "r²SCAN+rVV10 relaxation in our DFT code, with the learned potential PET-MAD choosing the steps, 12 runs (144 to 146 atoms): 146 to 708 s each on 16 vCPUs (AMD EPYC, AMD EPYC 9755, Intel Xeon).", "r²SCAN+rVV10 single point in our DFT code, with a search for lower electronic states, 12 runs (144 to 146 atoms): 107 to 388 s each on 16 vCPUs (AMD EPYC, AMD EPYC 9755, Intel Xeon, Intel Xeon 6975P-C).", "rev-vdW-DF2 single point in our DFT code, with a search for lower electronic states, 2 runs (144 to 146 atoms): 100 to 243 s each on 16 vCPUs (AMD EPYC, Intel Xeon).", "RPBE single point in our DFT code, with a search for lower electronic states, 2 runs (144 to 146 atoms): 123 to 214 s each on 16 vCPUs (Intel Xeon).", "HSE06-D3(BJ) single point in our DFT code, with a search for lower electronic states (144 atoms): 1,357 s on 16 vCPUs (Intel Xeon Platinum 8375C).", "a run of our DFT code that needed more memory (144 atoms): 3,119 s on 16 vCPUs (Intel Xeon).", "ωB97M-V single point in our DFT code, with a search for lower electronic states (144 atoms): 4,180 s on 32 vCPUs (Intel Xeon).", "r²SCAN+rVV10 single point in our DFT code, with a search for lower electronic states, 2 runs (144 to 146 atoms): 269 to 601 s each on 32 vCPUs (AMD EPYC, AMD EPYC 9755).", "r²SCAN+rVV10 relaxation of a molecule in our DFT code, with the learned potential PET-MAD choosing the steps (2 atoms): 28 s on 8 vCPUs (AMD EPYC).", "r²SCAN+rVV10 single point of a molecule in our DFT code, with a search for lower electronic states, 2 runs (2 atoms): 30 to 59 s each on 8 vCPUs (AMD EPYC, Intel Xeon).", "rev-vdW-DF2 single point of a molecule in our DFT code, with a search for lower electronic states (2 atoms): 19 s on 8 vCPUs (AMD EPYC).", "RPBE single point of a molecule in our DFT code, with a search for lower electronic states (2 atoms): 9 s on 8 vCPUs (AMD EPYC).", "HSE06-D3(BJ) single point of a molecule in our DFT code, with a search for lower electronic states (2 atoms): 15 s on 8 vCPUs (AMD EPYC).", "ωB97M-V single point of a molecule in our DFT code, with a search for lower electronic states (2 atoms): 36 s on 8 vCPUs (AMD EPYC).", "HSE06-D3(BJ) single point in our DFT code, with a search for lower electronic states (146 atoms): 28 s on one H100.", "ωB97M-V single point in our DFT code, with a search for lower electronic states (146 atoms): 89 s on one H100."]}